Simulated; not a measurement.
{"formula": "Ba3CaFe2O9", "space_group": "P6_3/mmc", "property": "band gap and magnetic moments under pressure", "method": {"name": "r²SCAN+U (U = 2.5 eV on Fe), from cells of slightly less and more volume with the shape and atoms relaxed, at 0 K", "program": "dft", "known_error": "In our tests of r²SCAN on nine mostly stiff crystals without moments, the gap's dE/d ln V was on average 1.0 eV from the measured one and its dE/dP 7 meV per GPa, though a soft crystal's error per GPa can be many times that, and those tests say nothing of a magnet's slopes."}, "notes": ["The remaining notes are on the crystal's structure and ground state.", "In our tests on oxides, the gap in r²SCAN with a U missed measured ones by 0.5 eV on average, and was about as often too wide as too narrow.", "r²SCAN+U can choose the wrong magnetic order, or give one to a crystal that really has none."], "values": {"gap_slope_with_pressure_meV_per_GPa": 30.1, "gap_slope_with_log_volume_eV": -3.35, "least_direct_gap_slope_with_log_volume_eV": -2.71, "log_moment_slope_with_log_volume": 0.48, "hydrostatic_bulk_modulus_GPa": 111}, "structure": {"cell": {"a": 5.798, "c": 14.208}, "sites": [["Ba", "2b", 0, 0, 0.25], ["Ba", "4f", "1/3", "2/3", 0.092], ["Ca", "2a", 0, 0, 0], ["Fe", "4f", "1/3", "2/3", 0.6584], ["O", "6h", 0.5237, 0.0474, 0.25], ["O", "12k", 0.1821, 0.3642, 0.5918]], "relaxed_in": "r²SCAN+U (U = 2.5 eV on Fe)", "starting_structure": "a guess, made by putting other elements into another crystal's structure, and relaxing or resizing it with learned potentials"}, "ground_state": {"method": "r²SCAN+U", "program": "dft", "energy_above_hull_meV_per_atom": 0, "band_gap_eV": 1.64, "magnetic_order": "antiferromagnetic"}, "notes_on_the_results": {"notes": ["With 2% less and more volume (steps of 0.02 in ln V), and the shape and atoms relaxed, in the same magnetic order, the pressure changes by +2.33 and −2.11 GPa, which is a bulk modulus of 111 GPa. Each 1% of volume changes a by 0.34% and c by 0.32%.", "The r²SCAN+U gap changes by +66 meV when squeezed and by −68 meV when stretched, so dE/d ln V is −3.35 eV and dE/dP is 30.1 meV per GPa.", "The least direct gap changes by +53 meV when squeezed and by −55 meV when stretched, so its dE/d ln V is −2.71 eV and its dE/dP is 24.4 meV per GPa.", "The integral of the spin density's size, which is 0.47 μB per atom, changes by −0.94% when squeezed and by +0.97% when stretched, so d ln m/d ln V is 0.48."]}, "run_times": {"this_property": ["r²SCAN+U relaxation in a fixed cell, 5 runs (30 atoms, 147 k-points, spin-polarised): from 36 s (2 steps) to 78 s (5 steps) on 16 vCPUs (AMD EPYC), summing to 4.7 min.", "r²SCAN+U single point with band energies, 3 runs (30 atoms, 147 k-points, bands at 21 k-points, spin-polarised): 30 to 49 s each on 16 vCPUs (AMD EPYC), summing to 1.8 min.", "Together these used 1.7 vCPU-hours."]}}